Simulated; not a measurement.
{"formula": "KNaTl2O2", "space_group": "Cm", "property": "spin–orbit splittings at the band edges", "method": {"name": "r²SCAN with spin–orbit coupling", "program": "dft", "known_error": "In our tests on 11 semiconductors with no atom heavier than tellurium, r²SCAN's split-off energies were typically 5% under the measured ones (in Carrier and Wei, arXiv:cond-mat/0403409), while its gaps are usually too narrow, and its spin splittings have had only one test against measurement (Sakano et al., arXiv:1205.3005)."}, "notes": ["The bands, and so the gap, were made self-consistent with spin–orbit coupling, with no atom moved.", "Coordinates of k are in the reciprocal axes of the conventional cell.", "The remaining notes are on the crystal's structure and ground state.", "The gap in r²SCAN is typically 20 to 30% too narrow, by our tests."], "values": {"r²SCAN_gap_without_the_coupling_eV": 1.37, "r²SCAN_gap_with_the_coupling_eV": 1.34, "valence_top_at": "near k = (0, 0.38, 0)", "conduction_bottom_at": "near k = (0.79, 0, 0.33)", "valence_spin_splitting_meV": 6, "conduction_spin_splitting_meV": 1}, "structure": {"cell": {"a": 12.785, "b": 3.559, "c": 6.045, "beta": 105.98}, "sites": [["K", "2a", 0, 0, 0], ["Na", "2a", 0.2846, 0, 0.716], ["Tl", "2a", 0.4852, 0, 0.4943], ["Tl", "2a", 0.7558, 0, 0.1867], ["O", "2a", 0.3717, 0, 0.1157], ["O", "2a", 0.8657, 0, 0.5704]], "relaxed_in": "r²SCAN", "starting_structure": "a calculated one from the Open Quantum Materials Database"}, "ground_state": {"method": "r²SCAN", "program": "dft", "energy_above_hull_meV_per_atom": 17, "magnetic_order": "none"}, "notes_on_the_results": {"notes": ["Without the coupling, neither edge is a threefold level that lies clear of the other bands, so no split-off energy is given.", "Spins at the valence edge: the band's two branches lie 5.7 meV apart. The edge is a valley away from the k-points at which time reversal makes them meet, so it has no linear coefficient.", "Spins at the conduction edge: the band's two branches lie within 1 meV of each other. The edge is a valley away from the k-points at which time reversal makes them meet, so it has no linear coefficient. Of such points the band comes nearest to the edge at the zone-boundary point k = (1, 0, −0.5), 186 meV higher, near which its branches part by 2αk, with α of 0.06 eV Å along [0 1 0], under 0.05 along [1 0 −2], and next to nothing at right angles to both."]}, "run_times": {"this_property": ["r²SCAN+SOC single point with band energies (6 atoms, 80 k-points, with a search for the band edges over many further k-points): 9 s on 16 vCPUs (AMD EPYC)."]}}